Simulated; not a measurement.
{"formula": "Ca4MgIn", "space_group": "C2/m", "property": "Bader charges", "method": {"name": "r²SCAN, with Bader's analysis of the density", "program": "our DFT code", "known_error": "In our tests on over 100 crystals, our DFT code's and VASP's mean charges of an element differed by 0.01 e in the median, and by about 0.3 e at most, in perchlorates, where our DFT code's match a calculation with all the electrons."}, "notes": ["A Bader charge is not an oxidation state: in a salt it's usually smaller, and in an alloy it also counts how the atoms share the space.", "Our own script averages the atoms' charges, and gives any maximum of the density on a bond between two like atoms of a non-metal or metalloid to those atoms.", "Electrons between the atoms, as in an electride, count as an atom's unless the density has a maximum there."], "values": {"mean_charges_e": {"Ca": 1.13, "Mg": -2.01, "In": -2.5}, "mean_basin_volumes_Å3": {"Ca": 20.8, "Mg": 60.2, "In": 60.9}}, "structure": {"cell": {"a": 14.118, "b": 3.874, "c": 7.77, "beta": 106.13}, "sites": [["Ca", "4i", 0.3548, 0, 0.184], ["Ca", "4i", 0.359, 0, 0.6721], ["Mg", "2a", 0, 0, 0], ["In", "2c", 0, 0, 0.5]], "relaxed_in": "r²SCAN", "starting_structure": "a calculated one from the Alexandria database"}, "ground_state": {"method": "r²SCAN", "program": "our DFT code", "energy_above_hull_meV_per_atom": 52, "magnetic_order": "none"}, "run_times": {"this_property": ["Our DFT code, r²SCAN single point with Bader charges (6 atoms, 525 k-points): 10 s on 16 vCPUs (AMD EPYC)."]}}